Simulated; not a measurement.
{"formula": "Sr(VO)2(PO4)2·4H2O", "space_group": "Cc", "property": "relaxed structure and formation energy", "method": {"name": "r²SCAN+U (U = 1 eV on V)", "program": "dft", "known_error": "On oxides and halides with a U in our tests, it missed measured formation enthalpies by 0.03 eV per atom and volumes by 1% on average. Its competing phases and elements may have used any of our builds. Put on one zero, their energies agreed within 0.13 meV per atom in nine of ten, but about one magnetic run in fifty ended in another state."}, "notes": ["The hull is built from a list of measured and predicted phases of these elements, in the same method. Most of those were relaxed by a learned potential and then loosely by DFT, which in a few left the potential's cell as it was.", "The energies of the metals with a U, and of O₂, F₂ and Cl₂, each have a shift that is fitted to measured formation enthalpies.", "The formation energy leaves out zero-point energy, which matters with so much hydrogen.", "A label such as V1 counts that element's sites, in the structure's order.", "In our tests on six oxides and oxyhalides of Ti or V with one d electron, the gap in r²SCAN with a U was 0.1 to 0.7 eV too narrow in three, but about 0.8 too wide in the three whose measured gaps are only 0.1 to 0.2 eV.", "r²SCAN+U can choose the wrong magnetic order, or give one to a crystal that really has none.", "A U can give moments to a compound with one d electron that really has none, as it does the metal SrVO₃, and VO₂, whose ions really pair."], "caution": "Some of these results are doubtful; see the notes after them.", "structure": {"cell": {"a": 9.015, "b": 8.996, "c": 12.818, "beta": 100.48}, "sites": [["Sr", "4a", 0.0067, 0.1902, 0.0009], ["V", "4a", 0.1226, 0.1098, 0.7044], ["V", "4a", 0.1484, 0.3853, 0.2925], ["H", "4a", 0.0575, 0.144, 0.4488], ["H", "4a", 0.2254, 0.5014, 0.5004], ["H", "4a", 0.2049, 0.0682, 0.5059], ["H", "4a", 0.1967, 0.3403, 0.5409], ["H", "4a", 0.3415, 0.288, 0.0595], ["H", "4a", 0.2966, 0.3166, 0.9345], ["H", "4a", 0.4176, 0.0039, 0.4323], ["H", "4a", 0.4327, 0.0248, 0.0549], ["P", "4a", 0.386, 0.1403, 0.2455], ["P", "4a", 0.3864, 0.3598, 0.7478], ["O", "4a", -0.002, 0.4619, 0.8169], ["O", "4a", 0.0044, 0.2287, 0.3264], ["O", "4a", 0.0992, 0.0874, 0.5135], ["O", "4a", 0.111, 0.3689, 0.1663], ["O", "4a", 0.1381, 0.1164, 0.8306], ["O", "4a", 0.2136, 0.3957, 0.4786], ["O", "4a", 0.2591, 0.315, 1.0008], ["O", "4a", 0.2588, 0.0533, 0.1765], ["O", "4a", 0.277, 0.2558, 0.6757], ["O", "4a", 0.3053, 0.4561, 0.8186], ["O", "4a", 0.3243, 0.2442, 0.323], ["O", "4a", 0.3886, 0.0404, 0.4977], ["O", "4a", 0.4599, 0.4544, 0.6705], ["O", "4a", 0.4655, 0.2278, 0.167]], "relaxed_in": "r²SCAN+U (U = 1 eV on V)", "before_relaxation": {"source": "a measured one from the Crystallography Open Database", "space_group": "Cc", "cell": {"a": 9.026, "b": 9.01, "c": 12.841, "beta": 100.19}, "sites": [["Sr", "4a", 0, 0.1909, 0], ["V", "4a", 0.1228, 0.1068, 0.7041], ["V", "4a", 0.1478, 0.3889, 0.2929], ["H", "4a", 0.0389, 0.134, 0.4403], ["H", "4a", 0.1109, 0.4434, 0.4591], ["H", "4a", 0.1893, 0.0667, 0.4833], ["H", "4a", 0.2278, 0.3558, 0.5465], ["H", "4a", 0.2521, 0.4099, 0.0031], ["H", "4a", 0.3181, 0.2848, 0.9581], ["H", "4a", 0.3518, 0.0022, 0.4272], ["H", "4a", 0.3982, 0.0436, 0.0441], ["P", "4a", 0.3866, 0.1437, 0.2466], ["P", "4a", 0.3868, 0.3566, 0.7485], ["O", "4a", 0.0002, 0.4563, 0.817], ["O", "4a", 0.0032, 0.2326, 0.3252], ["O", "4a", 0.0976, 0.0874, 0.5119], ["O", "4a", 0.1122, 0.3775, 0.1684], ["O", "4a", 0.1402, 0.1131, 0.83], ["O", "4a", 0.2102, 0.3983, 0.481], ["O", "4a", 0.2552, 0.307, 0.9984], ["O", "4a", 0.2632, 0.0544, 0.1755], ["O", "4a", 0.2762, 0.2545, 0.6752], ["O", "4a", 0.3092, 0.4556, 0.8206], ["O", "4a", 0.3222, 0.2458, 0.323], ["O", "4a", 0.3892, 0.0403, 0.4987], ["O", "4a", 0.4618, 0.4503, 0.6716], ["O", "4a", 0.4652, 0.2338, 0.1677]]}}, "values": {"formation_energy_eV_per_atom": -2.017, "energy_above_hull_meV_per_atom": 0, "band_gap_eV": 2.11, "gap_is_direct": false, "least_direct_gap_eV": 2.28, "density_g_per_cm3": 3.14, "volume_Å3_per_atom": 9.47, "magnetic_order": "ferromagnetic", "kind_of_order_is_decided_in_this_method": false, "net_moment_μB_per_formula_unit": 2.0, "dimensions_of_bonding": 3, "is_polar": true, "nearest_neighbours_Å": {"H–O": 0.97, "P–O": 1.53, "V–O": 1.6, "Sr–O": 2.54}, "neighbours": {"Sr": "9 O (8 at 2.54 to 2.75 and 1 at 3.14 Å) [3 more O at 3.35 to 3.41 Å]", "V1 and V2": "6 O (1 at 1.60, 4 at 1.99 to 2.03 and 1 at 2.35 to 2.43 Å) [VO₆ octahedron, uneven bonds, angles 73 to 105°]", "H1, H2, H3 and H5": "1 O at 0.99 Å, facing 1 O at 1.68 to 1.73 Å (O–H···O 163 to 177°)", "H4, H6 and H7": "1 O at 0.97 to 0.98 Å, facing 1 O at 1.79 to 1.96 Å (O–H···O 138 to 150°)", "H8": "1 O at 0.97 Å, facing 1 O at 2.31 Å (O–H···O 160°)", "P1 and P2": "4 O at 1.53 to 1.55 Å", "O1, O2, O9, O10 and O14": "1 P at 1.53 to 1.55 Å and 1 V at 1.99 to 2.03 Å (P–O–V 127 to 135°)", "O3 and O6": "2 H at 0.98 to 0.99 Å (103 to 106° apart), 1 V at 2.35 to 2.43 Å and 1 Sr at 2.63 to 2.72 Å", "O4 and O5": "1 V at 1.60 Å and 1 Sr at 2.69 to 2.75 Å", "O7 and O12": "2 H at 0.97 to 0.99 Å (108 to 110° apart) and 1 Sr at 2.54 to 2.64 Å", "O8": "1 P at 1.53 Å, 1 V at 1.99 Å (P–O–V 134°) and 1 Sr at 3.14 Å", "O11 and O13": "1 P at 1.54 Å, 1 V at 2.01 to 2.02 Å (P–O–V 128 to 129°) and 1 Sr at 2.62 to 2.63 Å"}, "shortest_distances_of_other_pairs_Å": {"Sr–V": 3.77}, "lowest_mixture_of_other_formulas": [{"formula": "VO(HPO4)·2H2O", "space_group": "P2_1/c", "share_of_atoms": 0.518, "formation_energy_eV_per_atom": -1.758, "structure_is_from": "the Materials Project"}, {"formula": "Sr2VO(PO4)2", "space_group": "Cc", "share_of_atoms": 0.259, "formation_energy_eV_per_atom": -2.998, "structure_is_from": "the Materials Project"}, {"formula": "H2O", "space_group": "Cmc2_1", "share_of_atoms": 0.111, "formation_energy_eV_per_atom": -1.094, "structure_is_from": "the Materials Project"}, {"formula": "VO(OH)2", "space_group": "C2/c", "share_of_atoms": 0.111, "formation_energy_eV_per_atom": -1.784, "structure_is_from": "the Materials Project"}], "energy_above_that_mixture_meV_per_atom": -8}, "measured": ["The calculation began from the structure of COD 9012520 (doi:10.1021/ic00049a007).", "Measured: volume 9.52 Å³/atom (diffraction)."], "notes_on_the_results": {"notes": ["DFT reaches this structure both by itself and after a learned potential has taken the relaxation's first steps. No distortion of lower symmetry was looked for, except any that an order of spins or orbitals brings, so the crystal may be unstable against one.", "Another state ties with parallel spins, which are shown by convention.", "The lowest orders that were compared lie within 1 meV per magnetic atom of each other, so in this method the crystal would order only below about 10 K, if at all, unless other pairs of spins couple more strongly.", "Through its 9 O, Sr shares a face with 1 V, an edge with 1 V, and corners with 2 V and 3 P. Through its 6 O, V1 shares a face with 1 Sr, and corners with 1 Sr and 4 P. Through its 6 O, V2 shares an edge with 1 Sr, and corners with 1 Sr and 4 P. Through its 4 O, P1 shares corners with 2 Sr and 4 V. Through its 4 O, P2 shares corners with 1 Sr and 4 V.", "The formation energy is relative to fcc Sr (ferromagnetic in r²SCAN, unlike the real metal; the moments lower that metal by about 8 meV per Sr atom), V's fitted energy, H₂ molecules, black P (measured enthalpies usually start from red P or else from white P, which lies higher) and O₂'s fitted energy.", "The magnetic order is undecided, since the lowest states are too close to rank with confidence.", "The gap depends on the order: in r²SCAN+U and on the same k-points, another state, with opposed spins and no net moment, has a gap that is 0.23 eV wider.", "Occupations of the d shells' natural orbitals, out of 1 for each spin, with U = 1 eV on V: V1, majority 0.99, 0.37, 0.28, 0.27, 0.23 and minority 0.32, 0.22, 0.21 × 2, 0.08; V2, majority 0.99, 0.37, 0.28, 0.27, 0.23 and minority 0.32, 0.22, 0.21 × 2, 0.08.", "The electrons with a U may settle in several states, and this is the lowest that a search found in this cell.", "The band gap is indirect, from Γ to the zone-boundary point k = (0, 1, 0). Both edges of the gap belong to the majority spin. The least direct gap within one spin lies at a point near k = (0.27, 0.22, −0.57). Here k is in the reciprocal axes of the conventional cell."]}, "run_times": {"relaxation_and_ground_state": ["The learned potential PET-OMat, first guess at the structure, which DFT may not use (54 atoms): 23 s on 4 vCPUs (Intel Xeon).", "r²SCAN+U single point, 23 runs: from 15 s (54 atoms, 24 k-points, light settings) to 1.7 min (54 atoms, 72 k-points, spin-polarised) on 16 vCPUs (AMD EPYC), summing to 13 min.", "r²SCAN+U search for the lowest filling of the orbitals, 3 runs (54 atoms, 9 k-points, spin-polarised, light settings): 15 to 22 s each on 16 vCPUs (AMD EPYC), summing to 58 s.", "r²SCAN+U relaxation, 2 runs (54 atoms, spin-polarised): 48 s (24 k-points, 7 steps) and 66 s (16 k-points, 12 steps) on 16 vCPUs (AMD EPYC).", "r²SCAN+U single point with band energies, 2 runs (54 atoms, 72 k-points, spin-polarised): 96 s (bands at 51 k-points) and 1.8 min (bands at 36 k-points) on 16 vCPUs (AMD EPYC).", "Together these used 5.2 vCPU-hours."]}}